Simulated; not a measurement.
{"formula": "Nb3WFe8", "space_group": "P3m1", "property": "magnetocrystalline anisotropy and orbital moments", "method": {"name": "r²SCAN with spin–orbit coupling, in the projected form, by second variation, summed by tetrahedra, without the spins' canting", "program": "dft", "known_error": "On 20 ferromagnetic metals in our tests, given their measured structures and orders, it had the measured easy direction for 16 and the anisotropy constant within a factor of two for 10, but another order can reverse its sign. r²SCAN has no unique form for spins that can tilt. On 60 random magnets with small cells, in the DFT code but with smearing, older PAW data and coarser k-meshes, the spin–orbit part in its multicollinear form, which we trust less, differed from the projected form's by a median of 21%, and had the other sign for 6."}, "notes": ["The anisotropy is for 0 K, and includes the dipolar energy. We haven't tested the orbital moments against measurements.", "An element's sites are numbered as they come in the structure.", "The remaining notes are on the crystal's structure and ground state.", "r²SCAN puts the magnetic metals Cr, Fe and Co too low in energy beside many of their compounds, so one that has been made can seem unstable, most of all where that element is among its competing phases.", "r²SCAN can give a metal moments that are too large, or that the real one lacks, and can choose the wrong order."], "caution": "Some of these results are doubtful; see the notes after them.", "structure": {"cell": {"a": 4.865, "c": 7.917}, "sites": [["Nb", "1a", 0, 0, 0], ["Nb", "1a", 0, 0, 0.3888], ["Nb", "1b", "1/3", "2/3", 0.5142], ["W", "1b", "1/3", "2/3", 0.8894], ["Fe", "1c", "2/3", "1/3", 0.4465], ["Fe", "1c", "2/3", "1/3", 0.947], ["Fe", "3d", 0.4973, 0.5027, 0.1967], ["Fe", "3d", 0.8355, 0.1645, 0.6979]], "relaxed_in": "r²SCAN", "starting_structure": "a calculated one from the Alexandria database"}, "values": {"anisotropy_constant_MJ_per_m3": 0.17, "anisotropy_energy_meV_per_magnetic_atom": 0.021, "easy_axis": "c", "direction_is_clear_of_the_k_point_error": false, "spin_magnetisation_T": 1.35, "orbital_moments_μB": {"spins along c": {"Nb1": 0.008, "Nb2": -0.012, "Nb3": -0.003, "W": -0.082, "Fe1": 0.044, "Fe2": 0.069, "Fe3": 0.037, "Fe4": 0.047}, "spins along a": {"Nb1": 0.01, "Nb2": -0.016, "Nb3": 0.001, "W": -0.083, "Fe1": 0.04, "Fe2": 0.046, "Fe3": 0.048, "Fe4": 0.049}}}, "ground_state": {"method": "r²SCAN", "program": "dft", "energy_above_hull_meV_per_atom": 44, "magnetic_order": "ferromagnetic"}, "notes_on_the_results": {"notes": ["Spin–orbit coupling is added to the collinear state by second variation. In r²SCAN the spin moments within atomic spheres are Nb1 −0.15, Nb2 −0.41, Nb3 −0.29, W 0.26, Fe1 2.59, Fe2 2.69, Fe3 2.55, Fe4 2.60 μB. The magnetic atoms are taken to be those of Fe1, Fe2, Fe3 and Fe4.", "The easy axis comes out as c. Spins at right angles to it, along a, cost 0.0210 meV per magnetic atom more, so K = 0.165 MJ/m³, to within about 0.090 from the k-points and how they are summed. K is too near its error, so which direction is easier isn't settled.", "In meV per magnetic atom, the energy along a less that along c is made of −0.0022 from spin–orbit coupling in second variation with smearing, +0.0229 from removing the smearing and +0.0003 from the dipolar fields between the atoms (without a sample's shape). Half the change in each element's spin–orbit energy is Nb +0.0295, W +0.0011, Fe −0.0134. That splits what two elements cause together equally between them, and would add up to the first part if second order were exact. Here the shares add up to +0.0172, which is far from it, so they are at best a rough guide to which element causes the anisotropy.", "Orbital moments are means over a site's atoms, projected on orthogonalised (Löwdin) atomic orbitals, in second variation, and positive where parallel to the atom's spin.", "The anisotropy field 2|K|/M would be 0.308 T and the hardness 0.34, but no field, magnetic hardness or energy product is given as a value, since K's sign isn't settled.", "The elements' parts add up to far more than the first part, as second order isn't enough, so second variation may be far off a self-consistent result.", "The dipolar part is summed over the spin density of the run without spin–orbit coupling. It leaves out each atom's field on itself, taking an atom to be all the points that lie nearest to it.", "In its projected form, r²SCAN sees the spin density only along the direction that is being tested, so a tilt of the spins away from that direction has no exchange field. Symmetry lets the spins cant when they lie along some of these directions. The projected form leaves out the energy of that canting, which can exceed the whole anisotropy, and reverse its sign.", "By the DFT code's own check, second variation's spin–orbit part may be off even in sign, through terms of higher order in the coupling or too coarse a k-mesh.", "The finest k-mesh has 7,776 points. The directions' energies are summed on it by tetrahedra, which have no smearing but converge more slowly with the k-mesh. The density, the spin and orbital moments and the elements' shares have a Gaussian smearing of 0.1 eV. The PAW data and the cutoff, of 561 eV, are the defaults of the DFT code."]}, "run_times": {"this_property": ["r²SCAN single point (12 atoms, 288 k-points, spin-polarised): 31 s on 8 vCPUs (Intel Xeon).", "NumPy and SciPy, dipolar sum over the spin density: 7 s on 8 vCPUs (Intel Xeon).", "r²SCAN single point with force-theorem magnetic anisotropy, continued from the converged state, 2 runs (12 atoms, 288 k-points, spin-polarised): 4.9 min (2,304-point k-mesh for the non-self-consistent bands) and 13 min (7,776-point k-mesh for the non-self-consistent bands) on 8 vCPUs (Intel Xeon).", "Together these used 2.5 vCPU-hours."]}}